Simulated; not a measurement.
{"step": "Si2Cl6* → 2 SiCl3*", "covered_by": "Cl*, 4 in the cell, or 3.8 a nm²", "face": "δ-Ni₂Si(100)", "about": "Part of a network of reactions for the thermal atomic layer deposition of Ni2Si on itself. The slab was cut from the crystal at rev-vdW-DF2's lattice (a = 5.016, b = 3.715, c = 7.040 Å), and is 6.9 Å thick, with its lowest 44% of atoms held and Ni outermost. In rev-vdW-DF2 it had the lowest surface energy, by only 1 to 3%, of 57 endings of 9 low-index faces that aren't polar, each in its smallest cell, at chemical potentials midway between those of the film's equilibria with its two neighbouring solids. In rev-vdW-DF2's tests of this slab with Cl, CO and an adatom, a finer k-mesh than the energies' moved an energy of adsorption by up to 0.007 eV (0.5%), a wider cell (where the site was the same) by 0.009 eV (0.7%), and more held layers by 0.07 eV (5.0%), where the percentages are of those energies' mean size. The film is taken to be this form of the crystal, though it may grow in another, or be amorphous.", "method": "Plane-wave PAW DFT in our DFT code. rev-vdW-DF2 made the structures and vibrations, from starts that learned potentials proposed, and r²SCAN+rVV10, optB88-vdW and RPBE are single points on those structures. optB88-vdW is close kin to rev-vdW-DF2, so their agreement shows little. RPBE has no dispersion, so it binds large fragments too weakly, to the slab and to each other. A star marks what is adsorbed. Energies are electronic, with no zero-point energy unless they say so. PET-MAD ran with D3 dispersion. The slab is Ni48Si24, with its lowest 32 atoms held, in a cell of 1.05 nm² by 25 Å, with a dipole correction. Its k-mesh is 2×2 shifted for structures and 3×3 for energies, which are extrapolated from a Gaussian smearing of 0.2 eV. Each energy had a search for lower electronic states. rev-vdW-DF2's also tested for a magnet, and the other methods have spin only where it found one. In a bond or a structure the slab's atoms are marked (s) and the layer's (l), and z is from the slab's highest atom under the layer alone. Atoms count as bonded within 1.22 times the sum of their covalent radii plus 0.1 Å, and hollows of different stacking aren't told apart. Wavenumbers are with the slab held still, so by the reduced mass the stretch of a bond to one of its atoms is too low, by up to about half where that atom is much the lighter. The layer is held still too, so the stretch of a heavy atom's bond to one of its light atoms can be several times too low. The layer's copies are spectators, and whatever the equation names is added to them. Every structure has that same count, which stay whole on the slab but are arranged anew, and its energy is taken against the layer alone, as its own search arranged it, which needn't be the lowest way. What is added can squeeze the spectators into the rest of a small cell, which can cost more than on a wide face at this coverage. Only a metal atom that is added, bare or in a complex, may bond to spectators, and not if one of its ligands is their like. Any other bond to one counts as another species, and so as another step. Whether such a layer would form, or last at a process's temperature, isn't tested here. Each reactant and product is at its lowest found, in a cell of its own with the whole layer. But Si2Cl6* was sought by landing the free molecule, so a lower form may lie behind a barrier. A path may pass through such a form, and the values still count from the given one.", "the_layer_alone_in_rev-vdW-DF2": {"copies_by_their_bonds": {"Cl to 2 Ni": 4}}, "search": "The learned potential PET-MAD began 36 scans and 80 guesses with the bonds half made, tried tops in 96 further arrangements of the spectators, and refined the lowest. DFT tried 1 of its lowest paths, and a lower one may exist. Moves between sites, of the spectators too, are taken to be faster than the step.", "known_errors": ["Against 15 barriers of small molecules on Ru, Rh, Ir and NiAl, derived from measurements (three are those of functionals that match molecular beams, one of them RPBE), the mean absolute error was 0.41 eV (46% of the mean size) in rev-vdW-DF2, 0.50 (55%) in r²SCAN+rVV10, 0.35 (39%) in optB88-vdW and 0.16 (18%) in RPBE. On average rev-vdW-DF2 put the 7 from the gas 0.56 eV (77%) too low, the 5 splittings on the surface 0.29 eV (31%) too low and the 3 recombinations 0.28 eV (22%) too high. In rev-vdW-DF2, 29 differences between them of over 0.2 eV (0.87 on average) were 58% off, and 86% had the right sign. So rev-vdW-DF2 missed our pass mark (0.2 eV and 25%, with differences under 50% off and 85% right in sign). RPBE met it. Trends between faces are barely tested. No measured case had a halogen, a precursor or a large ligand, or was on Mo or a silicide.", "That check is of clean faces. Among spectators only two values were checked, water's binding among O on Ru and CO's barrier to burning among O on Rh (with 0.44 of a layer, against the measured 0.5), and the mean absolute error was 0.18 eV (20% of the mean size) in rev-vdW-DF2, 0.33 (37%) in r²SCAN+rVV10, 0.18 (21%) in optB88-vdW and 0.27 (30%) in RPBE. These are too few for a pass.", "A lower arrangement may exist. A fragment that is no step's reactant has seldom had such a start.", "Of 161 random states and tops on covered faces, a search twice as long from another seed found one lower by over 0.1 eV for 29 (18%), by 1.12 eV at most, and only a higher one for 25. It found one for 1 of the 2 that had none.", "In 14 random cases with no spin in the narrower cells, VASP's r²SCAN+rVV10 gave the saddles' heights over their two ends within 0.008 eV of this program's on average (1.0% of their mean size), and 0.04 eV at worst."], "outcome": "On the lowest proposed path DFT couldn't converge this step's saddle, so the barrier is only an estimate, which may be too high or too low. The top is no stationary point: DFT relaxed it with its reacting coordinates held where PET-MAD's path was highest, and with springs on any other bond within the adsorbate that was about to part. ", "in_rev-vdW-DF2": {"apart": {"Si2Cl6*": "Cl to 1 Ni (×2)"}, "at_the_top": {"bonds_to_the_slab_Å": {"Si2–Ni(s)": [2.25], "Cl3–Ni(s)": [2.31], "Si5–Ni(s)": [2.23, 2.29], "Cl7–Ni(s)": [2.23, 2.53]}, "own_bonds_Å": {"Cl1–Si2": 2.07, "Si2–Cl3": 2.2, "Si2–Cl4": 2.08, "Si5–Cl6": 2.07, "Si5–Cl7": 2.6, "Si5–Cl8": 2.05}, "bader_charge_e": -0.18, "bader_charges_e": {"Cl1": -0.71, "Si2": 1.91, "Cl3": -0.62, "Cl4": -0.71, "Si5": 1.79, "Cl6": -0.7, "Cl7": -0.46, "Cl8": -0.7}, "work_function_eV": {"the_layer_alone": 5.83, "with_it": 5.93}, "wavenumbers_cm-1": "5 48 59 74 85 104 108 112 116 118 127 140 161 189 212 225 247 266 273 369 487 512 518 538", "to_the_nearest_spectators_Å": ["Cl3–Cl(l) 3.09", "Cl3–Cl(l) 3.17", "Cl1–Cl(l) 3.20"], "structure_Å": "Cl1 0.00 0.00 3.43; Si2 -1.48 -1.09 2.47; Cl3 -0.42 -2.97 2.05; Cl4 -2.57 -1.89 4.04; Si5 -3.81 0.74 1.96; Cl6 -2.96 1.91 3.44; Cl7 -5.56 2.64 1.62; Cl8 -5.28 -0.38 2.86; Ni(s) -2.38 -0.34 0.55; Ni(s) 0.99 -3.08 0.22; Ni(s) -4.33 1.69 0.01; Ni(s) -6.73 4.33 0.14; Cl(l) -1.13 -5.85 1.21; Cl(l) 2.59 -2.10 1.54; Cl(l) 1.09 2.04 1.22"}}, "notes": ["The clean face's top is no saddle.", "In RPBE the reactant lies above the free molecule at this structure, so barriers and rates from that state mean little there."], "doubts": ["The barrier to getting through the layer from the gas has no estimate here, and may be what limits this step."], "run_times": ["a search for a fragment's layers with the learned potential PET-MAD (86 atoms): 2,637 s on 16 vCPUs (AMD EPYC).", "anneals by molecular dynamics, and relaxations with a learned potential, and not DFT (76 atoms): 94 s on one shared H100.", "relaxations with a learned potential, and not DFT (76 atoms): 1 s on one shared H100.", "rev-vdW-DF2 relaxation of a slab in our DFT code, 5 runs (76 atoms): 39 to 86 s each on 16 vCPUs (AMD EPYC).", "rev-vdW-DF2 single point on a slab in our DFT code, with a search for lower electronic states, 4 runs (76 to 84 atoms): 23 to 683 s each on 16 vCPUs (AMD EPYC, Intel Xeon).", "a search for a fragment's poses with the learned potential PET-MAD (80 atoms): 563 s on 16 vCPUs (AMD EPYC).", "a search for a step's saddles with the learned potential PET-MAD, 2 runs (80 to 84 atoms): 3,646 to 4,200 s each on 16 vCPUs (AMD EPYC, Intel Xeon).", "a search for a fragment's poses among spectators with the learned potential PET-MAD (84 atoms): 302 s on 16 vCPUs (AMD EPYC).", "rev-vdW-DF2 search for a saddle and its ends in our DFT code, with the learned potential PET-MAD choosing the steps (84 atoms): 10,191 s on 16 vCPUs (Intel Xeon).", "r²SCAN+rVV10 single point on a slab in our DFT code, with a search for lower electronic states, 2 runs (76 to 84 atoms): 200 to 302 s each on 16 vCPUs (Intel Xeon).", "optB88-vdW single point on a slab in our DFT code, with a search for lower electronic states, 2 runs (76 to 84 atoms): 61 to 63 s each on 16 vCPUs (AMD EPYC, Intel Xeon).", "RPBE single point on a slab in our DFT code, with a search for lower electronic states, 2 runs (76 to 84 atoms): 53 to 54 s each on 16 vCPUs (AMD EPYC, Intel Xeon).", "rev-vdW-DF2 force constants of an adsorbate by finite differences in our DFT code, 2 runs (84 atoms): 315 to 856 s each on 16 vCPUs (AMD EPYC, Intel Xeon)."]}